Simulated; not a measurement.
{"formula": "C14H10CoN8O2", "space_group": "C2/m", "property": "phonon spectrum", "method": {"name": "harmonic phonons by finite displacements in r²SCAN+rVV10", "program": "Our DFT code for the forces and phonopy 4.13 for the interpolation, with our own scripts for the force constants and sums", "known_error": "In our tests of r²SCAN, 11 of 136 crystals with a measured structure had an imaginary mode, and in 7 crystals whose lowest mode was at 20i to 73i cm⁻¹, VASP's lay within 9 cm⁻¹ of it."}, "notes": ["The force constants are from frozen waves at 8 distinct wavevectors, on a superlattice that is at least 13 Å across.", "Its magnetic state has less symmetry than its space group, as has any distortion that comes with it, which can split modes, and where it makes two kinds of one named point, the softer is listed.", "The LO–TO splitting is from Born charges and ε∞ found by perturbation theory in our DFT code with PBEsol+U, on the crystal as relaxed in PBEsol+U, with a U of 3.32 eV on Co, so the longitudinal modes and the highest frequency are less sure than the rest.", "The zone's boundary is listed only where a wave doubles the cell.", "The dispersion's lines are in the reciprocal axes of the conventional cell, and run from Γ up to the wave that doubles the primitive cell. A point with * is interpolated, which is least sure for the lowest branches, and can make a real mode imaginary. At ζ = 0 the longitudinal modes have their shift for that direction. The moments make some equivalent directions unlike. Each line is only one of those, and its indices don't say which. Only the lowest and the highest modes are listed, and … stands for the rest.", "A negative frequency is an imaginary one.", "Wavevectors q are in the reciprocal axes of the conventional cell.", "The remaining notes are on the crystal's structure and ground state.", "Without a U, the gap in r²SCAN+rVV10 of a compound with moments on an open d shell can be several times too narrow.", "r²SCAN+rVV10 can choose the wrong magnetic order, or give one to a crystal that really has none."], "caution": "Some of these results are doubtful; see the notes after them.", "structure": {"cell": {"a": 17.162, "b": 7.239, "c": 6.576, "beta": 108.84}, "sites": [["Co", "2a", 0, 0, 0], ["C", "4i", 0.1392, 0, 0.5126], ["C", "4i", 0.1899, 0, 0.7241], ["C", "4i", 0.2552, 0, 0.3954], ["C", "4i", 0.2749, 0, 0.7725], ["C", "4i", 0.3073, 0, 0.6041], ["C", "8j", 0.0428, 0.3457, 0.7637], ["O", "4i", 0.1266, 0, 0.1482], ["N", "4i", 0.1722, 0, 0.3513], ["N", "4i", 0.4274, 0, 0.2792], ["N", "8j", 0.0195, 0.2012, 0.7977], ["H", "4i", 0.0729, 0, 0.4629], ["H", "4i", 0.1615, 0, 0.8494], ["H", "4i", 0.2755, 0, 0.2563], ["H", "4i", 0.3152, 0, 0.9375], ["H", "4i", 0.373, 0, 0.631]], "relaxed_in": "r²SCAN+rVV10", "starting_structure": "a measured one from the Crystallography Open Database"}, "values": {"has_imaginary_modes": true, "most_imaginary_frequency_cm-1": -47, "most_imaginary_at": "q = (0, 0, 1/2)", "highest_frequency_cm-1": 3255, "optical_frequencies_at_gamma_cm-1": [-26, -18, 46, 63, 65, 75, 75, 80, 97, 105, 114, 132, 156, 158, 162, 166, 177, 181, 189, 209, 213, 225, 239, 242, 255, 266, 266, 280, 416, 420, 498, 502, 513, 514, 525, 526, 528, 536, 536, 538, 575, 575, 653, 654, 677, 679, 692, 693, 781, 786, 841, 850, 850, 851, 918, 920, 979, 983, 985, 989, 1024, 1028, 1040, 1043, 1063, 1063, 1101, 1105, 1171, 1171, 1200, 1203, 1248, 1252, 1304, 1305, 1356, 1356, 1373, 1377, 1489, 1489, 1507, 1507, 1593, 1594, 1643, 1645, 2224, 2256, 2297, 2306, 3176, 3176, 3190, 3190, 3200, 3200, 3242, 3242, 3253, 3255], "frequencies_at_zone_boundary_cm-1": {"q = (0, 0, 1/2)": [-47, 14, 20, 42, 54, 57, 68, 70, 74, 80, 91, 100, 102, 127, 138, 148, 157, 169, 174, 179, 190, 196, 205, 220, 227, 236, 236, 258, 262, 272, 276, 414, 418, 499, 500, 512, 514, 522, 529, 530, 534, 537, 539, 576, 577, 652, 654, 677, 679, 687, 687, 781, 781, 844, 852, 854, 855, 924, 929, 980, 981, 983, 984, 1025, 1028, 1040, 1043, 1064, 1065, 1101, 1105, 1174, 1175, 1197, 1197, 1249, 1250, 1303, 1304, 1354, 1354, 1374, 1376, 1494, 1496, 1508, 1509, 1590, 1591, 1644, 1647, 2231, 2247, 2300, 2303, 3176, 3177, 3190, 3190, 3200, 3200, 3241, 3242, 3253, 3255], "q = (1, 0, 0)": [-43, -10, 12, 26, 45, 55, 62, 68, 68, 78, 79, 89, 106, 108, 139, 157, 159, 160, 168, 176, 177, 189, 206, 226, 231, 236, 236, 257, 267, 272, 280, 414, 421, 498, 501, 512, 515, 525, 528, 528, 536, 537, 538, 577, 578, 653, 654, 677, 679, 690, 696, 781, 788, 844, 846, 850, 853, 918, 920, 979, 984, 985, 989, 1025, 1028, 1041, 1043, 1062, 1064, 1102, 1103, 1171, 1171, 1200, 1204, 1251, 1256, 1305, 1305, 1356, 1356, 1373, 1377, 1488, 1492, 1506, 1508, 1593, 1594, 1644, 1645, 2224, 2256, 2298, 2308, 3176, 3176, 3190, 3191, 3200, 3200, 3242, 3242, 3253, 3255], "q = (1, 0, 1/2)": [-38, -21, 24, 45, 49, 55, 56, 71, 75, 91, 98, 98, 99, 127, 141, 154, 159, 167, 170, 175, 183, 195, 207, 218, 226, 229, 243, 255, 263, 271, 277, 413, 419, 498, 501, 513, 514, 526, 527, 530, 535, 537, 538, 575, 575, 653, 653, 677, 680, 685, 689, 780, 782, 847, 850, 852, 854, 926, 928, 981, 981, 983, 984, 1025, 1028, 1040, 1042, 1064, 1065, 1102, 1103, 1174, 1176, 1197, 1197, 1244, 1253, 1303, 1304, 1353, 1354, 1374, 1376, 1494, 1495, 1508, 1509, 1590, 1592, 1644, 1647, 2231, 2247, 2301, 2304, 3176, 3177, 3190, 3190, 3200, 3200, 3241, 3242, 3253, 3255], "q = (1/2, 1/2, 1/2)": [-24, 21, 39, 43, 54, 66, 70, 79, 84, 86, 94, 120, 129, 138, 147, 154, 161, 169, 174, 177, 186, 195, 202, 208, 220, 223, 236, 246, 258, 265, 290, 416, 417, 503, 504, 513, 514, 525, 526, 530, 534, 536, 539, 575, 576, 652, 654, 674, 678, 686, 689, 782, 782, 847, 852, 852, 854, 926, 928, 973, 974, 984, 984, 1027, 1027, 1040, 1041, 1064, 1065, 1102, 1102, 1174, 1175, 1196, 1197, 1244, 1247, 1303, 1303, 1353, 1354, 1380, 1385, 1494, 1494, 1508, 1509, 1590, 1590, 1645, 1645, 2252, 2267, 2298, 2302, 3177, 3177, 3190, 3191, 3200, 3200, 3242, 3242, 3253, 3255], "q = (1/2, 1/2, 0)": [-22, 17, 31, 34, 35, 60, 69, 74, 74, 77, 88, 118, 123, 130, 143, 147, 155, 163, 176, 181, 184, 197, 201, 205, 222, 227, 232, 252, 266, 270, 287, 417, 419, 502, 505, 512, 515, 524, 526, 530, 535, 536, 539, 575, 576, 654, 654, 674, 678, 693, 696, 785, 786, 844, 849, 851, 851, 918, 921, 971, 976, 987, 987, 1027, 1027, 1041, 1042, 1062, 1063, 1102, 1103, 1171, 1171, 1201, 1201, 1249, 1252, 1304, 1305, 1356, 1356, 1379, 1388, 1489, 1489, 1507, 1507, 1593, 1593, 1644, 1645, 2239, 2291, 2301, 2305, 3176, 3176, 3190, 3190, 3200, 3200, 3242, 3242, 3253, 3255]}, "dispersion_cm-1": {"(ζ, 0, 0)": {"ζ = 0": [-26, -18, 0, 0, 0, 46, 63, 65, 75, 75, 81, 99, 105, 114, 132, 156, 158, "…", 3200, 3241, 3242, 3254, 3255], "ζ = 1/2*": [-37, -7, 6, 28, 39, 45, 64, 66, 71, 74, 78, 86, 105, 119, 137, "…", 3200, 3241, 3242, 3253, 3255], "ζ = 1": [-43, -10, 12, 26, 45, 55, 62, 68, 68, 78, 79, 89, 106, 108, 139, "…", 3200, 3241, 3242, 3253, 3255]}, "(0, ζ, 0)": {"ζ = 0": [-26, -10, 0, 0, 0, 46, 63, 65, 75, 76, 81, 97, 105, 114, 132, 156, 158, "…", 3200, 3241, 3242, 3253, 3255], "ζ = 1/2*": [-27, 5, 32, 32, 35, 57, 69, 72, 82, 82, 89, 109, 123, 130, 143, "…", 3200, 3241, 3242, 3253, 3255], "ζ = 1": [-43, -10, 12, 26, 45, 55, 62, 68, 68, 78, 79, 89, 106, 108, 139, "…", 3200, 3241, 3242, 3253, 3255]}, "(0, 0, ζ)": {"ζ = 0": [-26, -18, 0, 0, 0, 46, 63, 65, 75, 75, 82, 97, 105, 114, 132, 156, 158, "…", 3200, 3241, 3242, 3253, 3255], "ζ = 1/4*": [-41, -6, 8, 35, 45, 48, 61, 71, 77, 81, 85, 91, 103, 119, 136, "…", 3200, 3241, 3242, 3253, 3255], "ζ = 1/2": [-47, 14, 20, 42, 54, 57, 68, 70, 74, 80, 91, 100, 102, 127, 138, "…", 3201, 3241, 3242, 3253, 3255]}}, "density_of_states": {"bin_width_cm-1": 200, "percent_of_modes": [20, 9, 13, 8, 10, 11, 8, 6, 2, 0, 0, 4, 0, 0, 0, 4, 6], "percent_imaginary": 1.2}, "mean_frequency_cm-1": null, "zero_point_energy_meV_per_atom": null, "vibrational_entropy_J_per_K_mol_atoms": null, "isochoric_heat_capacity_J_per_K_mol_atoms": null}, "ground_state": {"method": "r²SCAN+rVV10", "program": "our DFT code", "energy_above_hull_meV_per_atom": 367, "magnetic_order": "antiferromagnetic"}, "notes_on_the_results": {"notes": ["There are imaginary modes at 8 of the 8 wavevectors that were calculated. The lowest calculated mode is 47i cm⁻¹ at q = (0, 0, 1/2). It has 57% of its kinetic energy on C, 21% on O and 12% on N, and moves the atoms mostly along b. H moves furthest. So the crystal would distort at 0 K, unless zero-point motion prevents it. Heat can make such a structure stable, which harmonic phonons can't show.", "The optical frequencies at Γ are without the shift of the longitudinal modes, which takes none above the highest.", "The sums over the modes don't count as values, since they need every mode to be real. With every imaginary mode, which is 1.2% of all, taken as a real one of the same size, the sums over the zone give a mean frequency of 990 cm⁻¹, a zero-point energy of 184.1 meV per atom, and at 298 K an entropy of 13.5 and a heat capacity of 11.0 J/(K·mol of atoms). The lowest gap in the spectrum runs from 290 to 413 cm⁻¹.", "The forces are those of its calculated antiferromagnetic order at 0 K."]}, "run_times": {"this_property": ["Our DFT code, r²SCAN+rVV10 single point, 491 runs (spin-polarised): from 44 s (70 atoms, 48 k-points) to 4.1 min (140 atoms, 24 k-points) on 16 vCPUs, summing to 16 h.", "Our DFT code, PBEsol+U single point, 2 runs (70 atoms, 18 k-points, spin-polarised): 19 s each on 16 vCPUs (AMD EPYC).", "Our DFT code, PBEsol+U search for the lowest filling of the orbitals (70 atoms, 8 k-points, spin-polarised, light settings): 68 s on 16 vCPUs (AMD EPYC).", "Our DFT code, PBEsol+U relaxation, 2 runs (70 atoms, spin-polarised): 60 s (48 k-points, 2 steps) and 89 s (18 k-points, 14 steps) on 16 vCPUs (AMD EPYC).", "Our DFT code, PBEsol+U single point with band energies, 2 runs (70 atoms, 48 k-points, spin-polarised): 53 s (bands at 22 k-points) and 67 s (bands at 36 k-points) on 16 vCPUs (AMD EPYC).", "Our DFT code, PBEsol+U DFPT permittivity and Born charges with their ground state (70 atoms, 3×3×3 k-mesh, further k-points of its own for the field's response, spin-polarised): 6.5 min on 16 vCPUs (AMD EPYC).", "phonopy, phonon spectrum and thermal properties from given force constants (35 atoms): 33 s on 4 vCPUs (AMD EPYC).", "phonopy, phonon density of states from given force constants (35 atoms): 12 s on 4 vCPUs (AMD EPYC).", "phonopy, phonon dispersion from given force constants (35 atoms): 3 s on 4 vCPUs (AMD EPYC).", "Together these used 265 vCPU-hours."]}}